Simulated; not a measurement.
{"formula": "Ce15B8N25", "space_group": "R-3c", "property": "a calculation that gave no result", "of": "relaxed structure and ground state", "method": {"name": "rVV10", "program": "VASP 6.6.1", "in_general": "The crystal is relaxed with density functional theory in VASP, a plane-wave PAW code, using rVV10, a nonlocal van der Waals functional, with spin. DFT starts from a learned potential's guess (PET-MAD or PET-OMat) where that lies near the starting structure, and from the starting structure too where the guess goes far. A few collinear magnetic orders are tried wherever a moment survives, and the relaxation keeps the starting symmetry unless such an order lowers it. All this is at 0 K, for perfectly ordered crystals, without zero-point energy, spin–orbit coupling or a Hubbard U. VASP gives the energies, forces and stresses, and our own optimiser moves the atoms and the cell, with the stress corrected for the finite cutoff."}, "notes": ["Its times may leave out other runs that it had begun."], "structure": {"relaxed_in": null, "starting_structure": "a measured one from the Crystallography Open Database", "before_relaxation": {"space_group": "R-3c", "cell": {"a": 14.5, "c": 21.155}, "sites": [["Ce", "18e", 0.1494, 0, 0.25], ["Ce", "36f", 0.0018, 0.2597, 0.8373], ["Ce", "36f", 0.0161, 0.158, 0.0719], ["B", "12c", 0, 0, 0.165], ["B", "36f", 0.029, 0.469, 0.626], ["N", "6b", 0, 0, 0], ["N", "36f", 0.003, 0.207, 0.957], ["N", "36f", 0.0077, 0.4833, 0.4203], ["N", "36f", 0.0147, 0.1063, 0.8333], ["N", "36f", 0.044, 0.453, 0.821]]}}, "notes_on_the_results": {"notes": ["It was stopped before it finished."]}, "run_times": {"this_calculation": ["The learned potential PET-MAD, first guess at the structure, which DFT may not use (96 atoms): 20 s on 4 vCPUs (AMD EPYC).", "VASP, rVV10 single point (96 atoms, 4 k-points, spin-polarised, light settings): 4.5 h on 32 vCPUs (Intel Xeon).", "The learned potential PET-OMat, finite-difference Hessian to precondition DFT's relaxation (96 atoms): 28 s on 4 vCPUs (AMD EPYC).", "VASP, rVV10 relaxation, unfinished (96 atoms, 3×3×3 k-mesh, spin-polarised): 5.0 h on 32 vCPUs (Intel Xeon).", "Together these used 304 vCPU-hours."]}}